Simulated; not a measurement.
{"formula": "La2Zn7Sn", "space_group": "P-4m2", "property": "optical response and colour of a metal", "method": {"name": "r²SCAN", "program": "dft", "known_error": "In our tests on 21 metals, its reflectance near 633 nm missed the measured one by 4 percentage points in the median, but by 19 to 28 in copper, TiN and AuAl₂, and in an earlier test by 38 in VN."}, "notes": ["The spectrum is that of independent particles, without local fields or spin–orbit coupling. The free electrons' damping isn't calculated, but taken as 0.1 eV. The transitions between bands are smeared by 0.1 eV, and their lifetimes, which would smooth peaks and dips, are left out.", "A reflectance is a flat surface's at normal incidence, and the colour is that of its mirror reflection in daylight. They and ε are means over polarisations. The film is free-standing and has that mean ε, and the sunlight is AM1.5G. The sphere is far smaller than the wavelength, and a value for a range is a mean over photon energy.", "r²SCAN misplaces the f levels of La, so the transitions from or to them are unreliable.", "The lowest plasmon is taken as the first energy at which ε₁ rises through zero with an ε₂ under 2, or under 5 if that zero is sharp. The strongest peak of energy loss can lie far higher. Over 8 eV ε₁ often grazes zero, so the plasmon can be many eV wide, and another zero could have counted. Its energy hasn't been tested against measurement."], "values": {"unscreened_plasma_energy_of_free_electrons_eV": 4.45, "least_unscreened_plasma_energy_over_polarisations_eV": 3.59, "polarisation_of_plasmon_and_onset": "across c", "lowest_plasmon_eV": 12.67, "interband_onset_eV": null, "reflectance_percent": {"450 nm": 55, "550 nm": 56, "633 nm": 56, "650 nm": 56}, "permittivity_at_633_nm": {"ε1": -2.0, "ε2": 22}, "interband_ε2": {"0.5 eV": 72, "0.75 eV": 38, "1 eV": 25, "1.25 eV": 21, "1.5 eV": 23, "2 eV": 21, "3 eV": 13, "5 eV": 7.5}, "plasmonic_quality_−ε1/ε2_at_633_nm": 0.09, "colour_CIELAB": {"L*": 80, "a*": 0, "b*": 1, "C*": 2}, "sunlight_absorbed_by_an_opaque_piece_percent": 39, "daylight_through_a_10_nm_film_percent": 22, "width_of_hyperbolic_range_eV": 0.0, "absorption_of_a_small_sphere_in_water_um2_per_um3": {"400 to 700 nm": 16, "700 to 1350 nm": 5.9}, "mean_interband_ε2_from_800_to_2500_nm": 32}, "structure": {"cell": {"a": 4.354, "c": 10.629}, "sites": [["La", "2g", 0, 0.5, 0.2388], ["Zn", "1a", 0, 0, 0], ["Zn", "1b", 0.5, 0.5, 0], ["Zn", "1c", 0.5, 0.5, 0.5], ["Zn", "2g", 0, 0.5, 0.6477], ["Zn", "2g", 0, 0.5, 0.878], ["Sn", "1d", 0, 0, 0.5]], "relaxed_in": "r²SCAN", "starting_structure": "a calculated one from the Alexandria database"}, "ground_state": {"method": "r²SCAN", "program": "dft", "energy_above_hull_meV_per_atom": 40, "magnetic_order": "none"}, "notes_on_the_results": {"notes": ["The free electrons' plasma energy is 4.45 eV (4.8 across c and 3.6 along c). The plasmon is given for light polarised across c, where the crystal conducts best. That polarisation's ε₁ first rises through zero at 1.32 eV, but with an ε₂ of 24 that is too damped to count as a plasmon. The lowest zero that is sharp, or has little loss, is the plasmon at 12.67 eV.", "For light polarised across c, the ε₂ of the transitions between bands is already over 1 at 0.3 eV, the lowest energy that is looked at, so no onset is given. A clear window, in which it stays under 1 just above the plasmon, is looked for only where the plasmon lies under 5 eV.", "At 633 nm, depending on the polarisation, it reflects 59% across c and 52% along c, a contrast of 7 points.", "The absorption of a small sphere of it in water has no strong, clear peak between 0.5 and 5 eV, but rises to 67 μm² per μm³ by 5 eV. The sphere's plasmon needs ε₁ near −3.5 and a small ε₂.", "From 2.17 eV to 2.52 eV, ε₁ is negative for one polarisation and positive for another, and that is the widest of several such stretches. But to count as hyperbolic it has to be larger in size than ε₂ in both, and no such range is 0.05 eV wide. Within that stretch it comes nearest at 2.36 eV, where ε is −6.2 + 19i across c and 0.77 + 16i along c."]}, "run_times": {"this_property": ["r²SCAN single point with independent-particle optics (10 atoms, 294 k-points, 147-point k-mesh for the optics, 144 bands, k·p interpolation between the k-points): 85 s on 4 vCPUs (AMD EPYC)."]}}